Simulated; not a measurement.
{"property": "adsorption energy", "adsorbate": "O", "adsorbate_name": "oxygen atom", "adsorbate_formula": "O", "surface": "bare Ni(111)", "series": ["Adsorption of single atoms on bare Ni(111), changing the element", "Adsorption of OHx on bare Ni(111), changing the number of H", "Adsorption of O on the close-packed faces of bare metals, changing the metal"], "definition": "The energy of the slab with one adsorbate, less those of the relaxed clean slab and the free adsorbate, so that a negative one means binding. It has no zero-point, thermal or spin–orbit term.", "method": "Plane-wave PAW DFT, with a dipole correction and Gaussian smearing of 0.2 eV, extrapolated to none. r²SCAN+rVV10 relaxed the slabs at a cutoff of 570 eV with a shifted 2×2 mesh, and their energies are single points with a shifted 3×3 mesh. rev-vdW-DF2, vdW-DF2 and RPBE each relaxed the lowest structure and its references again, with no search of its own (so a looser form may be lower in it) and with the slab scaled to its own lattice, at 510 eV (570 for vdW-DF2). The free adsorbate is in a box, at Γ with 0.01 eV of smearing. The DFT code's cutoffs are the middle of a smooth edge, and its single points have its search for lower electronic states. Its runs with the adsorbate are spin-polarised, with a free moment.", "slab": "The slab was cut from the bulk crystal, with 4 atomic layers. The lowest 2 are held at the bulk's places. Its cell has 64 Ni, and one adsorbate on one side, which is 1.20 per nm².", "search": "The learned potential PET-MAD with D3 and another learned potential proposed poses from 128 starts and 8 further moves. DFT took a few steps in 3 trials, and went on to relax 2. The search didn't look for reactions with the surface or for sites beneath it, which may lie lower. Starts were put in contact, so a barrier may lie between the gas and a structure here.", "known_errors": "Against 21 measured energies of atoms, CH₃, CO and NO on late transition metals, most at a higher coverage than ours, r²SCAN+rVV10 failed our check. It missed them by 0.55 eV on average (23% of their mean), always binding too strongly, and changes between like cases by 0.14 eV (38%). The other methods' errors in the energies were 20% in rev-vdW-DF2, 8% in vdW-DF2 and 8% in RPBE. For CO and NO alone r²SCAN+rVV10's error was 51%, and it put CO on another site on 4 of 5 metals where it is measured on top. Against the RPA on its own structures, on Cu, Ru, Mo and TiN, r²SCAN+rVV10 bound molecules more strongly by 0.42 eV on average (44%, in 38 cases), and atoms and radicals by 0.45 eV (12%, in 17). rev-vdW-DF2 did so by 21% and 13%. In 70 random cases, two searches that were at least as thorough as this one differed by over 0.05 eV in five (by up to 1.2 eV, or about 50%), and in a sixth only one of them found a minimum with the molecule whole. So a lower structure is missed in a few per cent or more. In 25 cases, 1.3 to 2 times the area moved the energy by 0.02 eV on average (1%), and 0.19 at most. On ten metallic faces two more held layers moved CO's and O's energies by 0.06 eV on average (2%), and by 0.13 at most.", "adsorption_energy_eV": {"r²SCAN+rVV10": -5.44, "rev-vdW-DF2": -5.56, "vdW-DF2": -5.07, "RPBE": -4.98}, "the_same_from_half_of_O2_eV": {"r²SCAN+rVV10": -2.61, "rev-vdW-DF2": -2.48, "vdW-DF2": -2.38, "RPBE": -2.08}, "in_r²SCAN+rVV10": {"geometry": {"about": "A bond here is a distance within 0.4 Å of the sum of two covalent radii, or 0.3 Å with H.", "binding": "It is bonded to 3 Ni of the surface, in a hollow with no atom of the next layer beneath it.", "bonds_to_the_surface": {"adsorbate O to surface Ni": {"ang": [1.82, 1.82, 1.82], "bond_index_ICOBI": [0.4, 0.4, 0.4]}}, "height_of_its_lowest_O_over_the_outermost_Ni_ang": 1.16, "largest_move_in_the_slab_but_for_H_ang": {"Ni": 0.09}, "shortest_distance_to_its_periodic_images_ang": 9.8}, "parts_of_the_energy_eV": {"straining_the_slab": 0.13, "joining_the_two_in_those_shapes": -5.57}, "rVV10's_term_within_the_whole_eV": -0.1, "bader_charges_e": {"net_on_the_adsorbate's_atoms": -0.93, "at_its_closest_bonds_before_and_after": {"surface Ni": [-0.03, 0.24]}}, "work_function_clean_and_covered_eV": [4.99, 5.2], "d_band_centre_of_the_clean_site_from_the_fermi_level_eV": {"Ni": -1.88}, "moments_muB": {"free_adsorbate": 2.0, "clean_slab": 50.65, "slab_with_the_adsorbate": 49.97, "of_which_on_the_adsorbate_by_hirshfeld": 0.14, "sum_of_the_slab's_atoms'_sizes_clean_and_covered": [50.6, 49.8]}, "vibrations": {"about": "Harmonic and unscaled. The slab is fixed but for atoms bonded to the adsorbate (unless 6.5 or more times as heavy as their partner), so some modes are partly the slab's. The zero-point change is with all of it fixed. The adsorbed list has only modes with over 12% of their kinetic energy on the adsorbate. Modes against the surface are rough, and those under 100 cm⁻¹ aren't listed.", "adsorbed_per_cm": [567], "change_of_zero_point_energy_on_adsorption_eV": 0.08}, "other_relaxed_structures": [{"binding": "It is bonded to 3 Ni of the surface, in a hollow with an atom of the next layer beneath it.", "closest_bonds": ["adsorbate O to surface Ni, 1.82 Å", "adsorbate O to surface Ni, 1.83 Å"], "energy_from_the_same_zero_eV": -5.23}], "structure": {"about": "In Å, from the slab's nearest atom, with z along the outward normal.", "cell_ang": [[9.801, 0.0, 0.0], [-4.901, 8.488, 0.0], [0.0, 0.0, 23.0]], "adsorbate": ["O 1.26 -0.73 1.09"], "nearest_atoms_of_the_slab": ["Ni 0.00 0.00 0.00", "Ni 1.27 -2.19 0.00", "Ni 2.53 -0.01 0.01", "Ni -1.23 -2.17 -0.08", "Ni 1.27 2.15 -0.08", "Ni 3.76 -2.17 -0.08", "Ni 0.04 -1.43 -2.05", "Ni 1.26 0.68 -2.05", "Ni 2.48 -1.43 -2.05", "Ni -1.19 2.10 -0.08"]}}, "as_the_other_functionals_relaxed_it": {"rev-vdW-DF2": {"lattice_longer_by_percent": 0.9, "bond_from_its_O_to_Ni_ang": 1.82}, "vdW-DF2": {"lattice_longer_by_percent": 4.4, "bond_from_its_O_to_Ni_ang": 1.86}, "RPBE": {"lattice_longer_by_percent": 2.5, "bond_from_its_O_to_Ni_ang": 1.85}}, "orbital_levels_from_the_vacuum_eV": {"about": "An empty level within 1.2 eV of the vacuum is left out.", "r²SCAN+rVV10": {"free_adsorbate": {"highest_filled": -7.89, "lowest_empty": -5.43}}}, "runs_below": "They are those on the slab with its adsorbate, and any that ran out of memory. The references' had like inputs, and are left out with their warnings. The first steps were stopped after six on purpose, which the DFT code can call a failure.", "run_times": ["relaxations with a learned potential, and not DFT (65 atoms): 8 s on one shared H100.", "search for poses with the learned potential PET-MAD-S 1.6.0 and D3 (65 atoms): 258 s on 16 vCPUs (AMD EPYC).", "r²SCAN+rVV10 first steps from several poses in the DFT code (65 atoms): 739 s on 8 vCPUs (AMD EPYC).", "r²SCAN+rVV10 forces at displaced structures, for vibrations, in the DFT code (65 atoms): 2,636 s on 8 vCPUs (AMD EPYC).", "r²SCAN+rVV10 single point, 2 runs (65 atoms): 277 to 505 s each on 16 vCPUs (AMD EPYC).", "rev-vdW-DF2 relaxation (65 atoms): 85 s on 8 vCPUs (AMD EPYC).", "rev-vdW-DF2 single point (65 atoms): 121 s on 16 vCPUs (AMD EPYC).", "vdW-DF2 relaxation (65 atoms): 136 s on 8 vCPUs (AMD EPYC).", "vdW-DF2 single point (65 atoms): 141 s on 16 vCPUs (AMD EPYC).", "RPBE relaxation (65 atoms): 86 s on 8 vCPUs (AMD EPYC).", "RPBE single point (65 atoms): 134 s on 16 vCPUs (AMD EPYC)."]}